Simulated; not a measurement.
{"formula": "Ho", "space_group": "P6_3/mmc", "property": "the elastic constants, and the bulk, shear and Young's moduli", "method": {"name": "small strains, starting from the crystal as relaxed in r²SCAN", "program": "VASP 6.6.1", "run_in": "r²SCAN", "as_run": ["VASP strained the relaxed crystal, in r²SCAN."], "in_general": "The cell is strained slightly along each independent direction, its atoms are relaxed, and the elastic constants are read from the stresses, in the ground state's own method and magnetic order. The moduli are Hill's means for a dense polycrystal at 0 K. They say how a perfect crystal gives at first, and nothing of when it yields or breaks. Our DFT code, VASP or ABINIT gives the forces and stresses, and our own scripts fit the constants to them. Outside our DFT code they also relax the atoms, and they correct VASP's stress for its cutoff.", "caveats": ["Our PAW files hold the 4f electrons of Ho in the core, as those of a trivalent ion, so its 4f moments and levels are left out unless a method treats that shell by name."]}, "notes": ["VASP strained the relaxed crystal, in r²SCAN."], "structure": {"cell": {"a": 3.58, "c": 5.73}, "sites": [["Ho", "2c", "1/3", "2/3", 0.25]], "relaxed_in": "r²SCAN", "starting_structure": "a measured one from the Crystallography Open Database"}, "values": {"bulk_modulus_in_GPa": 44, "shear_modulus_in_GPa": 31, "Young's_modulus_in_GPa": 75}, "notes_on_the_results": {"notes": ["Elastic constants in GPa (atoms relaxed under strains of about 2%, x along a and y in the plane of a and b): C₁₁ = 87.7, C₁₂ = 30.1, C₁₃ = 17.6, C₃₃ = 88.1, C₄₄ = 29.5.", "A polycrystal, by Hill's mean: bulk modulus 43.7 GPa, shear modulus 30.6 GPa, Young's modulus 74.5 GPa, Poisson's ratio 0.22."]}, "run_times": {"this_calculation": ["The learned potential PET-OMat, finite-difference Hessian to precondition DFT's relaxation, 5 runs (2 atoms): 1 to 9 s each on 4 vCPUs (AMD EPYC), summing to 21 s.", "VASP, r²SCAN relaxation in a fixed cell for the elastic constants, 3 runs (2 atoms, 7,406 k-points, spin-polarised, 1 step): 1.8 to 2.4 min each on 16 vCPUs, summing to 6.6 min.", "VASP, r²SCAN relaxation in a fixed cell for the elastic constants, 2 runs (2 atoms, 7,406 k-points, spin-polarised, 3 steps): 25 to 28 min each on 32 vCPUs (AMD EPYC).", "Together these used 30 vCPU-hours."]}}